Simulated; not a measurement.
{"formula": "Ni2TaAl", "space_group": "Fm-3m", "property": "shifts of the vibrations at Γ with pressure", "method": {"name": "harmonic modes at Γ, from force constants by perturbation theory in r²SCAN, in cells with 2% less and more volume, with the shape and atoms relaxed", "program": "The DFT code, with our own scripts for the modes and their slopes", "known_error": "In our only test on a metal, Sb, the slope was nearly twice the measured one, while in 14 insulators without moments, half of 62 measured slopes, all under 10 cm⁻¹ per GPa, were met within 0.4."}, "notes": ["A Grüneisen parameter is −d ln ν/d ln V, and a slope is that times the frequency over the bulk modulus, both at zero pressure and 0 K.", "In our tests, two codes' Grüneisen parameters differed by up to 0.15 for lines above 170 cm⁻¹, and mostly by up to 0.4 for those from 90 to 150, and none under 90 was compared. For a line near 90 cm⁻¹ that pressure softens fast, they were −5.9 and −4.4.", "In our tests on 20 non-magnetic metals in r²SCAN, 1.5 times the k-points along each axis changed the highest line's Grüneisen parameter by 3% or less in 18, and by 10 and 14% in the other two.", "The k-points can move a metal's low modes far: in our tests a denser mesh raised one by half in one metal, and made a large imaginary one real in another.", "The values leave out spin–orbit coupling.", "The remaining notes are on the crystal's structure and ground state.", "A real form can lie above another if it is made at high pressure or temperature. DFT can also misrank two forms, as r²SCAN puts rutile above anatase, and hcp Co above bcc."], "caution": "Some of these results are doubtful; see the notes after them.", "structure": {"cell": {"a": 5.935}, "sites": [["Ni", "8c", 0.25, 0.25, 0.25], ["Ta", "4a", 0, 0, 0], ["Al", "4b", 0.5, 0.5, 0.5]], "relaxed_in": "r²SCAN", "starting_structure": "a calculated one from the Materials Project"}, "values": {"highest_mode_slope_cm-1_per_GPa": 2.7, "highest_mode_gruneisen_parameter": 1.84, "least_gruneisen_parameter_of_modes_from_50_cm-1": 1.84, "modes": [{"frequency_cm-1": 130, "symmetry": "T2g", "allowed_in": "Raman", "gruneisen_parameter": 3.4, "slope_cm-1_per_GPa": 2.1, "kinetic_energy_and_motion": "Ni 100%"}, {"frequency_cm-1": 183, "symmetry": "T1u", "allowed_in": "infrared", "gruneisen_parameter": 2.31, "slope_cm-1_per_GPa": 2.0, "kinetic_energy_and_motion": "Ni 59%, Ta 41%"}, {"frequency_cm-1": 307, "symmetry": "T1u", "allowed_in": "infrared", "gruneisen_parameter": 1.84, "slope_cm-1_per_GPa": 2.7, "kinetic_energy_and_motion": "Al 91%"}], "bulk_modulus_GPa": 210}, "ground_state": {"method": "r²SCAN", "program": "dft", "energy_above_hull_meV_per_atom": 13, "magnetic_order": "none"}, "notes_on_the_results": {"notes": ["If it's really a metal, free electrons largely hide the infrared lines.", "A separate calculation of its harmonic spectrum, by frozen waves, found no imaginary mode at its own wavevectors.", "The remaining notes are on the crystal's structure and ground state.", "The crystal lies 13 meV per atom above another structure of this formula, one from Alexandria in space group P6_3/mmc."]}, "run_times": {"this_property": ["r²SCAN relaxation in a fixed cell, 3 runs (4 atoms, 16×16×16 k-mesh, 1 step): 11 to 12 s each on 4 vCPUs (AMD EPYC), summing to 34 s.", "r²SCAN DFPT Γ-point phonons with their ground state, 3 runs (4 atoms, 16×16×16 k-mesh): 2.0 to 2.2 min each on 16 vCPUs (AMD EPYC), summing to 6.2 min.", "Together these used 1.7 vCPU-hours."]}}